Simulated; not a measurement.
{"title": "F* + H* → HF(g), at the two atoms of one dimer (Si–F and Si–H) on otherwise H-covered Si(001)-2×1", "sort": "recombinative desorption", "process": "epitaxy on Si from the vapour, or its doping, pretreatment or contamination", "equation": "F* + H* → HF(g)", "surface": "H-covered Si(001)-2×1: rows of dimers, eight to a cell. Each dangling bond bears H, except at the reacting site. The site is the two atoms of one dimer (Si and Si), of which the first bears F and the second H. In the equation, * marks a group on the surface.", "series": [{"series": "recombinative desorption, as the reaction changes (crystal: Si; face: (001)-2×1; cover of the other sites: H; site: the two atoms of one dimer)", "what_changes": "the reaction", "here": "F* + H* → HF(g), at the two atoms of one dimer (Si–F and Si–H)"}, {"series": "recombinative desorption, as the cover of the other sites changes (reaction: F* + H* → HF(g); crystal: Si; face: (001)-2×1; at the two atoms of one dimer (Si–F and Si–H))", "what_changes": "the cover of the other sites", "here": "H"}, {"series": "recombinative desorption, as the crystal changes (reaction: F* + H* → HF(g); face: (001)-2×1; cover of the other sites: H; site: the two atoms of one dimer)", "what_changes": "the crystal", "here": "Si, at the two atoms of one dimer (Si–F and Si–H)"}, {"series": "recombinative desorption, as the face changes (reaction: F* + H* → HF(g); crystal: Si; cover of the other sites: H)", "what_changes": "the face", "here": "(001)-2×1, at the two atoms of one dimer (Si–F and Si–H)"}, {"series": "recombinative desorption, as the site changes (reaction: F* + H* → HF(g); crystal: Si; face: (001)-2×1; cover of the other sites: H)", "what_changes": "the site", "here": "at the two atoms of one dimer (Si–F and Si–H)"}, {"series": "recombinative desorption, as the site's atoms change (reaction: F* + H* → HF(g); crystal: Si; face: (001)-2×1; cover of the other sites: H; site: the two atoms of one dimer)", "what_changes": "the site's atoms", "here": "at the two atoms of one dimer (Si–F and Si–H)"}], "method": {"slab": "The slab has 7 atomic layers, and was built at the bulk's r²SCAN+rVV10 lattice constants. Its lowest two layers are held, as is the underside's ending of H. The top's reconstruction and cover were chosen, and weren't tested against others. For this record DFT relaxed all but the 64 held atoms of the slab's 160 (Si₁₁₂H₄₇F), in a periodic cell of 15.37 by 15.37 Å at 90° (2.36 nm²) that is 25 Å high. Any DFT that went into making the slab beforehand, as for its lattice constants, was done in our DFT code, another plane-wave PAW code.", "dft": "Plane-wave PAW DFT in VASP 6.6.1, with a cutoff of 500 eV, the single k-point (0.25, 0.25), Gaussian smearing of 0.02 eV and a dipole correction. Each gas is one molecule in a box, at the same cutoff. The PAW datasets are VASP's F_GW_new, H_GW and Si, whose projectors are applied in real space on slabs. Structures were converged on r²SCAN+rVV10's own forces, to 0.03 eV/Å unless a doubt says otherwise, by our optimiser, in which a learned potential only chooses the next point. Each energy is then a single point from a fresh start, with its total moment held at a whole number. Where a closed shell on a slab had orbitals that polarise easily, or a narrow gap, a start with opposed moments was tried too, and a triplet if that won, if the gap was narrow or, in r²SCAN+rVV10, if one atom had filled and empty levels close together. A molecule with a small gap was tried at other total moments. Other methods began from r²SCAN+rVV10's moments, and on a slab kept an open shell's total. The lowest state is given, and that search can miss a lower one. The values in HSE06-D3(BJ), rev-vdW-DF2 and RPBE are such single points on r²SCAN+rVV10's structures, and not those methods' own minima or saddles. RPBE has no dispersion term, so can put a state that dispersion binds, as it does a large adsorbed molecule, far too high. Short launches in RPBE start each run, seed its spins, and print the charges of r²SCAN+rVV10's orbitals, which they then hold still. Their energies and forces, of which VASP can warn, aren't used.", "search": "Paths were searched with the potential PET-MAD (PET-MAD-S 1.6, learned from r²SCAN without spin), with D3(BJ) added. From 3 choices of reacting atoms it relaxed 95 poses with the bonds half made, tried to climb from 3 of them to saddles, and drove the bonds from 10 other starts, and found 11 paths, repeats included. One of the lowest paths was then tried in DFT. Each saddle has a negative curvature in DFT, and was followed down on both sides. A lower path, or another reaction altogether, may exist.", "clusters": "A value “on a cluster” is the slab's in HSE06-D3(BJ), plus the named method's less HSE06-D3(BJ)'s on H13FSi9, which is cut from each structure around the reacting atoms, with H on its 12 cut bonds. A gas is its own cluster. Those runs are PySCF's, all-electron and scalar-relativistic (X2C), with density fitting and no counterpoise correction. The functionals are in x2c-TZVPPall with added diffuse functions, and the VV10 and rVV10 terms are evaluated on densities that were converged without them. CCSD(T) is on restricted Hartree–Fock orbitals in x2c-TZVPPall, with a frozen core, and without the empty natural orbitals that MP2 and HSE06 hardly fill. MP2 adds those orbitals and the step to x2c-QZVPPall with diffuse functions, without extrapolating. Whatever the cluster leaves out, such as most of a molecule's binding by dispersion, stays the hybrid's. As a test of the cut, the change from r²SCAN+rVV10 to HSE06-D3(BJ) in the barrier differs by 0.04 eV between cluster and slab, or 1% of that value. In six other cases, ωB97M-V's values on a cluster lay a mean 0.07 eV (6%) from its values on the whole slab in our DFT code, mostly binding more, and 0.19 eV (25%) for one adsorption.", "zero_point_terms": "They are harmonic, from the vibrations of 8 atoms at and around the reacting bonds, with all the others held. Each is for r²SCAN+rVV10's own states, and needn't suit a method whose value is between others. DFT's are from central differences of 0.03 Å, which soften the turning of an X–H, so that a free H₂'s or HF's reads up to about 200i cm⁻¹. "}, "known_errors": ["This sort of step missed our check against measurements. Against 6 measured barriers to the desorption of H₂ from Si, Ge and diamond, and of HCl and HBr from Ge, with zero-point terms added and the lowest of our mechanisms for each, r²SCAN+rVV10 was off by 0.33 eV on average (15% of their mean size), and too high in 4. On the same structures the error was 0.34 eV (15%) in HSE06-D3(BJ), 0.43 eV (19%) in rev-vdW-DF2, 0.49 eV (21%) in RPBE. Of 8 differences over 0.3 eV between those cases, r²SCAN+rVV10 had the right sign in 8, and was off by 0.63 eV (39%) on average. Most of the references rest on desorption peaks with an assumed prefactor, and are uncertain by about 15%. The largest misses, on diamond, are each for one mechanism. These checks, and any counts of repeated searches, are from calculations in our DFT code, another code. On our DFT code's structures for 81 cases, VASP's barriers and energies differed from that code's by a mean 0.016 eV in r²SCAN+rVV10 (1.4% of their mean size), by 0.009 eV or less in HSE06-D3(BJ) and RPBE (under 1%), and by 0.031 eV in rev-vdW-DF2 (3%). In the 38 quickest of 64 cases that were repeated whole, r²SCAN+rVV10's values differed by a median 0.013 eV (1%). But three of those searches ended with another path or site, and had values up to fourfold, or 1.5 eV, apart.", "In 94 random steps of this kind, a second search with two to four times the tries found a path more than 0.1 eV lower, or one with no barrier, in 6, where barriers averaged 1.0 eV. Six slower ones hadn't ended, and neither search can find a mechanism that wasn't among its routes.", "In our DFT code, a finer k-mesh moved barriers and reaction energies by under 0.01 eV on average (under 1%), and by 0.17 eV at most.", "Energies are electronic ones, extrapolated to no smearing, with no zero-point, thermal or entropy terms and no spin–orbit coupling. They hold for this slab and coverage, and the slab's size wasn't varied for this case."], "doubts": ["Some of these results are doubtful; see the notes after them."], "reacting_bonds": {"site_and_mechanism": "the two groups join and leave", "bonds_to_form": ["F159–H160"], "bonds_to_break": ["Si12–H160"], "pairs_that_the_search_drew_together": ["Si11–H160"], "bonds_free_to_break_or_stay": ["Si11–F159"]}, "outcome": "One saddle was found on the path. The path's largest rise is from the surface before the step to the products apart.", "values": [{"quantity": "barrier", "definition": "The energy of the saddle less that of the surface before the step.", "eV": {"r²SCAN+rVV10": 2.95, "CCSD(T) on a cluster": 2.96, "HSE06-D3(BJ)": 2.77, "rev-vdW-DF2": 2.67, "RPBE": 2.59, "ωB97M-V on a cluster": 2.98}, "agreement": "The slab's 3 methods with dispersion span 0.28 eV, or 9% of r²SCAN+rVV10's value.", "zero_point_term_to_add_eV": {"r²SCAN+rVV10": 0.0}}, {"quantity": "reverse barrier", "definition": "The energy of the saddle less that of the path's end.", "eV": {"r²SCAN+rVV10": 0.01, "CCSD(T) on a cluster": 0.01, "HSE06-D3(BJ)": 0.0, "rev-vdW-DF2": 0.0, "RPBE": -0.01, "ωB97M-V on a cluster": -0.02}, "agreement": "The slab's 3 methods with dispersion span 0.01 eV.", "zero_point_term_to_add_eV": {"r²SCAN+rVV10": 0.01}}, {"quantity": "largest rise", "definition": "Each method's own largest rise from one state to a later one, between the reactants and the products, among the states that it calculated. In r²SCAN+rVV10 it's from the surface before the step to the products apart.", "eV": {"r²SCAN+rVV10": 3.26, "CCSD(T) on a cluster": 3.14, "HSE06-D3(BJ)": 3.06, "rev-vdW-DF2": 2.95, "RPBE": 2.72, "ωB97M-V on a cluster": 3.26}, "agreement": "The slab's 3 methods with dispersion span 0.31 eV, or 10% of r²SCAN+rVV10's value.", "zero_point_term_to_add_eV": {"r²SCAN+rVV10": -0.04}}, {"quantity": "reaction energy", "definition": "The energy of the products apart less that of the surface before the step. It's negative where the step releases energy. The surface after is the lowest of 3 relaxed forms.", "eV": {"r²SCAN+rVV10": 3.26, "CCSD(T) on a cluster": 3.14, "HSE06-D3(BJ)": 3.06, "rev-vdW-DF2": 2.95, "RPBE": 2.72, "ωB97M-V on a cluster": 3.26}, "agreement": "The slab's 3 methods with dispersion agree on the sign, and span 0.31 eV, or 10% of r²SCAN+rVV10's value. RPBE, without dispersion, has the same sign as r²SCAN+rVV10.", "zero_point_term_to_add_eV": {"r²SCAN+rVV10": -0.04}}, {"quantity": "reaction energy before anything leaves", "definition": "The energy of the path's end less that of the surface before the step.", "eV": {"r²SCAN+rVV10": 2.95, "CCSD(T) on a cluster": 2.95, "HSE06-D3(BJ)": 2.77, "rev-vdW-DF2": 2.67, "RPBE": 2.59, "ωB97M-V on a cluster": 3.0}, "agreement": "The slab's 3 methods with dispersion agree on the sign, and span 0.28 eV, or 9% of r²SCAN+rVV10's value. RPBE, without dispersion, has the same sign as r²SCAN+rVV10.", "zero_point_term_to_add_eV": {"r²SCAN+rVV10": -0.01}}, {"quantity": "desorption energy of what leaves", "definition": "The energy of the products apart less that of the path's end. It includes the surface's relaxation afterwards, and no barrier to it was searched for.", "eV": {"r²SCAN+rVV10": 0.31, "CCSD(T) on a cluster": 0.19, "HSE06-D3(BJ)": 0.29, "rev-vdW-DF2": 0.28, "RPBE": 0.12, "ωB97M-V on a cluster": 0.26}, "agreement": "The slab's 3 methods with dispersion agree on the sign, and span 0.03 eV, or 10% of r²SCAN+rVV10's value. RPBE, without dispersion, has the same sign as r²SCAN+rVV10.", "zero_point_term_to_add_eV": {"r²SCAN+rVV10": -0.03}}], "rate_constants": {"about": "log₁₀ of rates in s⁻¹ over one saddle at one site, by harmonic transition-state theory. Each takes its method's energies, and r²SCAN+rVV10's quantum vibrations of the atoms that the zero-point terms cover, with those under 50 cm⁻¹ raised to that. The spread is that of the methods with dispersion. It isn't the whole error, since tunnelling, other paths, anharmonic motion and the other atoms' entropy are left out. None is given where a barrier is too low for the theory, or from a molecule that the method binds by under 3kT. They haven't been checked against measurements, and aren't rates of growth or etching.", "tables": [{"of": "From the surface before the step over the saddle. The products lie above this saddle, so the whole step can be far slower.", "rates": [{"celsius": 400, "log10_per_second": {"r²SCAN+rVV10": -8.3, "CCSD(T) on a cluster": -8.3, "HSE06-D3(BJ)": -6.9, "rev-vdW-DF2": -6.2, "RPBE": -5.6, "ωB97M-V on a cluster": -8.5}, "spread_in_decades": 2.3}, {"celsius": 600, "log10_per_second": {"r²SCAN+rVV10": -3.1, "CCSD(T) on a cluster": -3.2, "HSE06-D3(BJ)": -2.1, "rev-vdW-DF2": -1.5, "RPBE": -1.0, "ωB97M-V on a cluster": -3.3}, "spread_in_decades": 1.8}, {"celsius": 800, "log10_per_second": {"r²SCAN+rVV10": 0.1, "CCSD(T) on a cluster": 0.1, "HSE06-D3(BJ)": 1.0, "rev-vdW-DF2": 1.4, "RPBE": 1.8, "ωB97M-V on a cluster": 0.0}, "spread_in_decades": 1.4}, {"celsius": 1000, "log10_per_second": {"r²SCAN+rVV10": 2.3, "CCSD(T) on a cluster": 2.3, "HSE06-D3(BJ)": 3.1, "rev-vdW-DF2": 3.5, "RPBE": 3.8, "ωB97M-V on a cluster": 2.2}, "spread_in_decades": 1.3}]}]}, "notes": ["HSE06-D3(BJ)'s exact exchange is on VASP's coarser grid (PRECFOCK = Fast). "], "states": {"about": "All of these are r²SCAN+rVV10's, unless a key names another method. An atom's number is its place in the cell, and a bonded neighbour is any atom within about 1.3 times the sum of the covalent radii, which at a saddle can be a mere contact. Energies count from the surface before the step, with any arriving gas far away. An imaginary wavenumber is from DFT's curvature along a direction that the optimiser's model gave, so its size is roughly a lower limit. Stiff vibrations are the harmonic ones above 1300 cm⁻¹, of the atoms around the reacting bonds alone. A slab's gap and edges are those of the whole thin slab at its k-points, surface states and underside included, so they aren't the material's own. Those points omit Γ, so they can overstate even the slab's gap, and serve only to compare states. Where a molecule has no bound empty level, its LUMO is a state of its box. The dipole is the whole cell's, and is positive where its positive end is on top. Bader's charges are left out where their basins were doubtful, and on a slab with covalent bonds between like atoms, where their signs can mislead. Hirshfeld's are on another scale, and are usually several times smaller. ", "in_order": [{"state": "the surface before the step", "is": "a minimum", "energy_eV": 0.0, "lengths_Å": {"F159–H160": 3.49, "Si12–H160": 1.49, "Si11–H160": 3.25, "Si11–F159": 1.62}, "stiff_vibrations_per_cm": [2158], "bonded_neighbours_Å": {"Si11": "F159 1.62, Si23 2.35, Si27 2.35, Si12 2.41", "Si12": "H160 1.49, Si24 2.35, Si28 2.35, Si11 2.41", "F159": "Si11 1.62", "H160": "Si12 1.49"}, "hirshfeld_charges_e": {"Si11": 0.18, "Si12": 0.07, "F159": -0.2, "H160": -0.07}, "gap_eV": {"r²SCAN+rVV10": 1.96, "HSE06-D3(BJ)": 2.39}, "band_edges_from_the_vacuum_eV": {"r²SCAN+rVV10": {"highest_filled": -5.47, "lowest_empty": -3.51}, "HSE06-D3(BJ)": {"highest_filled": -5.73, "lowest_empty": -3.34}}, "dipole_e_Å": 0.08}, {"state": "the path's start", "is": "a minimum", "energy_eV": 0.0, "lengths_Å": {"F159–H160": 3.49, "Si12–H160": 1.49, "Si11–H160": 3.25, "Si11–F159": 1.62}}, {"state": "the saddle", "is": "a saddle", "energy_eV": 2.95, "lengths_Å": {"F159–H160": 0.94, "Si12–H160": 2.42, "Si11–H160": 2.84, "Si11–F159": 3.15}, "angles_deg": {"Si12–H160–F159": 149, "Si11–F159–H160": 62}, "stiff_vibrations_per_cm": [3512], "bonded_neighbours_Å": {"Si11": "Si12 2.32, Si27 2.32, Si23 2.32", "Si12": "Si11 2.32, Si24 2.37, Si28 2.38", "F159": "H160 0.94", "H160": "F159 0.94"}, "hirshfeld_charges_e": {"Si11": 0.12, "Si12": -0.09, "F159": -0.21, "H160": 0.12}, "gap_eV": {"r²SCAN+rVV10": 1.28, "HSE06-D3(BJ)": 1.7}, "dipole_e_Å": -0.06}, {"state": "the path's end", "is": "a minimum", "energy_eV": 2.95, "lengths_Å": {"F159–H160": 0.94, "Si12–H160": 2.38, "Si11–H160": 3.12, "Si11–F159": 3.59}, "stiff_vibrations_per_cm": [3503], "bonded_neighbours_Å": {"Si11": "Si12 2.31, Si27 2.32, Si23 2.32", "Si12": "Si11 2.31, Si24 2.37, Si28 2.38", "F159": "H160 0.94", "H160": "F159 0.94"}, "hirshfeld_charges_e": {"Si11": 0.11, "Si12": -0.08, "F159": -0.21, "H160": 0.11}, "gap_eV": {"r²SCAN+rVV10": 1.22, "HSE06-D3(BJ)": 1.64}, "dipole_e_Å": -0.09}, {"state": "the surface after the step", "is": "a minimum", "bonded_neighbours_Å": {"Si11": "Si12 2.30, Si27 2.38, Si23 2.38", "Si12": "Si11 2.30, Si24 2.33, Si28 2.33"}, "hirshfeld_charges_e": {"Si11": -0.09, "Si12": 0.09}, "gap_eV": {"r²SCAN+rVV10": 1.17, "HSE06-D3(BJ)": 1.55}, "band_edges_from_the_vacuum_eV": {"r²SCAN+rVV10": {"highest_filled": -5.15, "lowest_empty": -3.99}, "HSE06-D3(BJ)": {"highest_filled": -5.34, "lowest_empty": -3.79}}, "dipole_e_Å": 0.14}, {"state": "the leaving gas", "is": "a molecule of HF", "lengths_Å": {"F159–H160": 0.92}, "stiff_vibrations_per_cm": [4047], "bonded_neighbours_Å": {"F159": "H160 0.92", "H160": "F159 0.92"}, "hirshfeld_charges_e": {"F159": -0.22, "H160": 0.22}, "homo_lumo_gap_eV": {"r²SCAN+rVV10": 9.72, "HSE06-D3(BJ)": 10.73}}]}, "structures": {"about": "Positions in Å of the reacting groups and the atoms that hold them, with the vacuum along +z. The slab is periodic in its plane, so two bonded atoms may be printed a cell apart. The minima and saddles are r²SCAN+rVV10's.", "the path's start": "Si11 8.42 7.69 14.96; Si12 10.83 7.69 14.98; Si23 7.79 5.76 13.76; Si24 11.43 5.77 13.76; Si27 7.79 9.62 13.76; Si28 11.43 9.61 13.76; F159 7.85 7.69 16.47; H160 11.34 7.69 16.38", "the saddle": "Si11 8.74 7.69 14.51; Si12 10.97 7.68 15.16; Si23 7.79 5.71 13.76; Si24 11.43 5.80 13.79; Si27 7.79 9.67 13.75; Si28 11.42 9.57 13.79; F159 8.93 8.87 17.42; H160 9.69 8.44 17.08", "the path's end": "Si11 8.74 7.69 14.51; Si12 10.96 7.68 15.15; Si23 7.79 5.71 13.75; Si24 11.43 5.79 13.79; Si27 7.79 9.67 13.76; Si28 11.42 9.58 13.79; F159 9.62 9.42 17.54; H160 10.12 8.75 17.10"}, "notes_on_the_results": {"doubts": ["At the saddle none of the step's own bonds is clearly forming or breaking: each is either well beyond a bond's length or little changed by the unstable mode, in which F159 moves most. So it's either a very loose saddle or that of another motion on the way, such as a group's turning. Values that rest on it are this path's, and a better path may lie lower."]}, "run_times": ["relaxations with the learned potential PET-MAD and D3(BJ) (160 atoms): 32 s on 8 vCPUs (AMD EPYC).", "search for the step's paths with the learned potential PET-MAD and D3(BJ) (160 atoms): 3,281 s on 16 vCPUs (AMD EPYC).", "single points of a molecule or a capped cluster in HSE06-D3(BJ), ωB97M-V, r²SCAN+rVV10, in a triple-zeta basis, in PySCF, 3 runs (23 atoms): 195 to 361 s each on 16 vCPUs (AMD EPYC).", "CCSD(T) of a molecule or a capped cluster in a triple-zeta basis, with MP2 in a quadruple-zeta one, in PySCF, 4 runs (21 to 23 atoms): 798 to 1,387 s each on 16 vCPUs (AMD EPYC, Intel Xeon).", "single points of a molecule or a capped cluster in HSE06-D3(BJ), ωB97M-V, r²SCAN+rVV10, in a triple-zeta basis, in PySCF, 2 runs (2 to 21 atoms): 7 to 210 s each on 8 vCPUs (AMD EPYC).", "CCSD(T) of a molecule or a capped cluster in a triple-zeta basis, with MP2 in a quadruple-zeta one, in PySCF (2 atoms): 5 s on 8 vCPUs (AMD EPYC)."]}